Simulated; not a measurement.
{"formula": "MgNi2P", "space_group": "Pnma", "property": "relaxed structure and formation energy", "method": {"name": "r²SCAN", "program": "dft", "known_error": "On compounds other than oxides and halides in our tests, it missed measured formation enthalpies by 0.06 eV per atom and volumes by 1.6% on average. Its competing phases and elements may have used any of our builds. Put on one zero, their energies agreed within 0.13 meV per atom in nine of ten, but about one magnetic run in fifty ended in another state."}, "notes": ["A learned potential took the relaxation's first steps, and DFT finished it. No distortion of lower symmetry was looked for, except any that an order of spins or orbitals brings, so the crystal may be unstable against one.", "The hull is built from a list of measured and predicted phases of these elements, in the same method. Most of those were relaxed by a learned potential and then loosely by DFT, which in a few left the potential's cell as it was.", "In our tests the cohesive energies of 22 transition metals missed by 0.4 eV per atom on average, and a compound carries its elements' errors in proportion.", "The states at the Fermi level are averaged over about 0.1 eV.", "The formation energy is relative to hcp Mg, ferromagnetic fcc Ni and black P (measured enthalpies usually start from red P or else from white P, which lies higher).", "Our list of phases has no other structure of this formula, so none was compared."], "values": {"formation_energy_eV_per_atom": -0.576, "energy_above_hull_meV_per_atom": 0, "cohesive_energy_eV_per_atom": 4.18, "band_gap_eV": 0.0, "states_at_fermi_level_per_eV_per_atom": 0.35, "unenhanced_sommerfeld_coefficient_mJ_per_K2_per_mol_of_atoms": 0.83, "density_g_per_cm3": 5.71, "volume_Å3_per_atom": 12.55, "magnetic_order": "none", "dimensions_of_bonding": 3, "is_polar": false, "nearest_neighbours_Å": {"Ni–P": 2.23, "Mg–P": 2.59}, "neighbours": {"Mg": "3 P (1 at 2.59, 1 at 2.64 and 1 at 2.67 Å) and 8 Ni at 2.65 to 2.84 Å", "Ni": "3 P (1 at 2.23, 1 at 2.25 and 1 at 2.29 Å), 4 Ni (1 at 2.47, 1 at 2.53 and 2 at 2.76 Å) and 4 Mg at 2.65 to 2.84 Å", "P": "6 Ni (2 at 2.23, 2 at 2.25 and 2 at 2.29 Å) and 3 Mg (1 at 2.59, 1 at 2.64 and 1 at 2.67 Å)"}, "shortest_distances_of_other_pairs_Å": {"Mg–Mg": 3.4}, "lowest_mixture_of_other_formulas": [{"formula": "Mg3Ni20P6", "space_group": "Fm-3m", "share_of_atoms": 0.647, "formation_energy_eV_per_atom": -0.476, "structure_is_from": "the Materials Project"}, {"formula": "Mg3P2", "space_group": "Ia-3", "share_of_atoms": 0.245, "formation_energy_eV_per_atom": -0.824, "structure_is_from": "the Materials Project"}, {"formula": "Mg2Ni3P", "space_group": "R-3m", "share_of_atoms": 0.107, "formation_energy_eV_per_atom": -0.482, "structure_is_from": "the Materials Project"}], "energy_above_that_mixture_meV_per_atom": -14}, "structure": {"cell": {"a": 6.405, "b": 6.294, "c": 4.98}, "sites": [["Mg", "4c", 0.0184, 0.25, 0.1268], ["Ni", "8d", 0.1742, 0.0535, 0.5995], ["P", "4c", 0.3738, 0.25, 0.8767]], "relaxed_in": "r²SCAN", "before_relaxation": {"source": "a calculated one from the Materials Project", "space_group": "Pnma", "cell": {"a": 6.392, "b": 6.288, "c": 4.982}, "sites": [["Mg", "4c", 0.0189, 0.25, 0.1271], ["Ni", "8d", 0.1742, 0.0535, 0.5993], ["P", "4c", 0.3737, 0.25, 0.8766]]}}, "notes_on_the_results": {"notes": ["Through its 3 P, Mg shares edges with 2 Ni, and corners with 6 Mg (Mg–P–Mg 82 to 139°) and 14 Ni. Through its 3 P, Ni shares edges with 1 Mg and 2 Ni, and corners with 7 Mg and 11 Ni (Ni–P–Ni 76 to 144°).", "The relaxed crystal is itself among the listed phases, one from the Materials Project, and the Materials Project or the COD lists a sample in its space group.", "No lower state came from starting with parallel spins."]}, "run_times": {"relaxation_and_ground_state": ["r²SCAN single point, 2 runs (16 atoms): 15 s (160 k-points, light settings) and 18 s (48 k-points, spin-polarised) on 4 vCPUs (AMD EPYC).", "r²SCAN single point, 3 runs (16 atoms): from 8 s (160 k-points, spin-polarised, light settings) to 11 s (432 k-points) on 16 vCPUs (AMD EPYC), summing to 29 s.", "r²SCAN relaxation (16 atoms, 200 k-points, 6 steps): 14 s on 16 vCPUs (AMD EPYC).", "r²SCAN single point with band energies (16 atoms, 240 k-points, bands at 189 k-points): 17 s on 16 vCPUs (AMD EPYC).", "Together these used 18 vCPU-minutes."]}}